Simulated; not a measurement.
{"formula": "V5W3O20", "space_group": "P-1", "property": "band gap and magnetic moments under pressure", "method": {"name": "r²SCAN+U (U = 1 eV on V and 3 eV on W), from cells of slightly less and more volume with the shape and atoms relaxed, at 0 K", "program": "dft", "known_error": "In our tests of r²SCAN on nine mostly stiff crystals without moments, the gap's dE/d ln V was on average 1.0 eV from the measured one and its dE/dP 7 meV per GPa, though a soft crystal's error per GPa can be many times that, and those tests say nothing of a magnet's slopes."}, "notes": ["The slopes leave out spin–orbit coupling, which can change them.", "The remaining notes are on the crystal's structure and ground state.", "r²SCAN+U can choose the wrong magnetic order, or give one to a crystal that really has none.", "A U can give moments to a compound with one d electron that really has none, as it does the metal SrVO₃, and VO₂, whose ions really pair."], "caution": "The crystal's structure or ground state is in some doubt; see the notes after the results.", "structure": {"cell": {"a": 7.424, "b": 7.872, "c": 12.699, "alpha": 90.66, "beta": 107.17, "gamma": 90.1}, "sites": [["V", "2i", 0.1715, 0.2026, 0.3428], ["V", "2i", 0.1717, 0.1973, 0.8451], ["V", "2i", 0.1741, 0.7077, 0.3483], ["V", "2i", 0.1787, 0.7047, 0.8389], ["V", "2i", 0.3216, 0.7917, 0.6405], ["W", "2i", 0.3173, 0.787, 0.1406], ["W", "2i", 0.3216, 0.2839, 0.6432], ["W", "2i", 0.3201, 0.2884, 0.145], ["O", "2i", 0.0885, 0.2547, 0.1811], ["O", "2i", 0.097, 0.7489, 0.1829], ["O", "2i", 0.0986, 0.2448, 0.6842], ["O", "2i", 0.1027, 0.7476, 0.687], ["O", "2i", 0.1764, 0.5032, 0.8454], ["O", "2i", 0.1717, 0.9993, 0.3469], ["O", "2i", 0.1747, 0.9951, 0.8531], ["O", "2i", 0.1773, 0.5042, 0.3522], ["O", "2i", 0.2377, 0.7478, 0.9952], ["O", "2i", 0.2402, 0.2576, -0.0006], ["O", "2i", 0.2502, 0.2501, 0.4994], ["O", "2i", 0.2533, 0.7577, 0.505], ["O", "2i", 0.3175, 0.0092, 0.143], ["O", "2i", 0.3252, -0.0008, 0.6532], ["O", "2i", 0.3243, 0.5104, 0.1501], ["O", "2i", 0.3279, 0.5033, 0.6517], ["O", "2i", 0.413, 0.757, 0.3154], ["O", "2i", 0.4161, 0.7466, 0.8331], ["O", "2i", 0.4188, 0.247, 0.8229], ["O", "2i", 0.4151, 0.2466, 0.3113]], "relaxed_in": "r²SCAN+U (U = 1 eV on V and 3 eV on W)", "starting_structure": "a calculated one from the Materials Project"}, "values": {"gap_slope_with_pressure_meV_per_GPa": -14.9, "gap_slope_with_log_volume_eV": 1.63, "least_direct_gap_slope_with_log_volume_eV": 1.58, "log_moment_slope_with_log_volume": 0.17, "hydrostatic_bulk_modulus_GPa": 109}, "ground_state": {"method": "r²SCAN+U", "program": "dft", "energy_above_hull_meV_per_atom": 25, "band_gap_eV": 0.68, "band_gap_with_spin_orbit_eV": 0.68, "magnetic_order": "ferromagnetic", "kind_of_order_is_decided_in_this_method": false}, "notes_on_the_results": {"notes": ["With 2% less and more volume (steps of 0.02 in ln V), and the shape and atoms relaxed, in the same magnetic order, the pressure changes by +2.47 and −1.90 GPa, which is a bulk modulus of 109 GPa. Each 1% of volume changes a by 0.16%, b by 0.70% and c by 0.13%, and the angles too.", "The r²SCAN+U gap changes by −32 meV when squeezed and by +33 meV when stretched, so dE/d ln V is 1.63 eV and dE/dP is −14.9 meV per GPa.", "The least direct gap changes by −31 meV when squeezed and by +32 meV when stretched, so its dE/d ln V is 1.58 eV and its dE/dP is −14.4 meV per GPa.", "The integral of the spin density's size, which is 0.16 μB per atom, changes by −0.37% when squeezed and by +0.29% when stretched, so d ln m/d ln V is 0.17. The net moment doesn't change.", "The remaining notes are on the crystal's structure and ground state.", "The magnetic order is undecided, since the lowest states are too close to rank with confidence.", "The gap depends on the order: in r²SCAN+U and on the same k-points, another state, with opposed spins and no net moment, has a gap that is 0.10 eV wider."]}, "run_times": {"this_property": ["r²SCAN+U relaxation in a fixed cell, 11 runs (56 atoms, 60 k-points, spin-polarised): from 3.4 min to 12 min (both of those: 7 steps) on 16 vCPUs, summing to 90 min.", "r²SCAN+U single point with band energies, 3 runs (56 atoms, 60 k-points, spin-polarised): from 2.1 min (bands at 46 k-points) to 3.1 min (bands at 47 k-points) on 16 vCPUs (Intel Xeon), summing to 8.0 min.", "Together these used 26 vCPU-hours."]}}